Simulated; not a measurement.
{"material": "amorphous SiO₂/largely crystalline HfO₂ with an oxide layer of 75% B and 25% Ag", "family": "dipole layers between amorphous silica and largely crystalline hafnia", "design": {"dopant": "Ag", "codopant": "B", "share": 75}, "added_cations_1e14_per_cm2": {"Ag": 1.81, "B": 5.44}, "method": "Learned potentials made this structure. NEP89 quenched the two films, and PET-MAD relaxed them, and then, with every mass set to 25 u, melted the middle of the stack at 5000 K, held it at 3200 K for 4.5 ps, cooled it to 1400 K in 9 ps and then to 100 K, and relaxed it. r²SCAN at 500 eV (PAW, Γ point, dipole correction) then relaxed it for up to 12 steps, towards 0.12 eV/Å. Atoms tagged 0 stayed where the potentials put them, and those tagged 2 moved as one body. The undoped stacks' and crystalline oxides' values were calculated beforehand in the DFT code, with the same PAW files. A threshold shift is the vacuum step of a blank, which is the same stack with a layer of HfO₂, less this stack's.", "check_against_measurements": "This method missed its check: for six elements, differences between mean shifts were 0.32 V off, where 0.25 was allowed and predicting no change gives 0.44. That supports a large change's direction, and not its size. The other quantities are unchecked. No measured shift was compared for Ag. No measured shift was compared for B.", "limits": "There is no silicon channel, gate metal or fixed charge, and the layer was put at the interface by hand. The potentials have no explicit long-range electrostatics. PET-MAD's energies favour large dipoles more than r²SCAN's do, so it probably exaggerates differences between layers. The slab's free faces can set its gap. The melt's height is fixed by an assumed volume for each oxide, which the added thickness mostly repeats.", "note": "This is one small glass. Its step scatters from glass to glass by 0.6 to 1.2 V, depending on the layer, so only the mean of many is a prediction. A state's shares are as the DFT code divides it among the atoms, and another division would give other shares.", "zero_of_the_shifts": "The blank only adds HfO₂ to HfO₂, which should shift nothing, yet its vacuum step lies 0.26 ± 0.05 V from that of the stack with no layer, for an unknown cause. So the zero of these shifts is unsure by about that much, and those from the blank were mostly more negative than the measured ones.", "threshold_shift_of_all_cells_V": {"mean": -0.613, "standard_error": 0.095, "cells": 127, "mean_from_the_stack_with_no_layer": -0.352}, "r2SCAN": {"vacuum_step_hafnia_less_silica_eV": 1.632, "slab_gap_eV": 1.647, "highest_filled_state_shares": {"O": 0.96, "Si": 0.0, "Hf": 0.04, "B": 0.0, "Ag": 0.0}, "lowest_empty_state_shares": {"O": 0.46, "Si": 0.08, "Hf": 0.0, "B": 0.0, "Ag": 0.46}, "threshold_shift_V": -3.277, "largest_force_left_eV_per_angstrom": 0.055, "dopants": {"Ag": {"effective_coordination_number": 3.94, "oxygen_bond_angstrom": 2.441, "share_of_its_oxygens_on_Si": 0.62, "share_of_its_oxygens_on_Hf": 0.38}, "B": {"effective_coordination_number": 3.02, "oxygen_bond_angstrom": 1.385, "share_of_its_oxygens_on_Si": 0.21, "share_of_its_oxygens_on_Hf": 0.84}}, "Si_O_Si_bridges": 46, "oxygens_on_one_Si": 4, "O_O_bonds": 0}, "structure_from_the_learned_potentials": {"cell_angstrom": [10.5, 10.5, 29.0], "elements": "O O O O O O Si Si Si O O O Si O Si Si Si Si O O O O O Si O O O Si O O Si O O O Si O O O Si O O Si O O O O O Si Si O Si O O O O O Si O O Si O Si O Si Si Si O O Si O O O O Hf Hf O Hf Hf O O Hf O O O Hf O O O O O O O Hf O Hf O O O O O Hf Hf O O O Hf Hf Hf O Hf O Hf O O O Hf O Hf O O O O O Hf O O O O O Hf O O Hf O Hf O O O Hf O O Hf Hf O B O O O B B B O Ag B O O O O Ag O B O", "tags": "110011000000110100011000011101011011011011000001000010111000010101010111122221121222212121222121212221222112111121121212212111122212111111112212111111111111111111", "positions_angstrom": [[0.646, 5.558, 11.536], [3.135, 5.407, 10.747], [2.245, 6.961, 6.152], [9.739, 0.756, 5.366], [3.641, 0.518, 9.638], [8.327, 1.56, 13.87], [4.377, 3.445, 6.934], [8.325, 4.834, 6.714], [2.793, 5.748, 7.08], [3.972, 4.904, 6.301], [1.731, 2.239, 9.004], [9.006, 8.667, 5.693], [5.715, 10.074, 12.289], [4.631, 8.939, 12.752], [6.05, 4.673, 8.942], [8.425, 0.664, 12.56], [5.438, 9.182, 6.77], [8.047, 7.608, 6.49], [8.058, 1.578, 7.136], [3.692, 2.607, 11.146], [3.741, 7.942, 10.574], [2.16, 9.079, 7.903], [0.265, 2.458, 6.942], [9.608, 6.411, 8.725], [4.755, 3.789, 8.494], [7.04, 3.814, 9.875], [2.674, 6.981, 12.759], [0.798, 10.228, 11.454], [3.973, 8.956, 6.094], [8.773, 4.108, 11.765], [6.451, 1.424, 7.014], [7.986, 1.658, 11.316], [4.108, 3.011, 13.857], [10.213, 9.863, 7.573], [9.542, 5.551, 11.727], [1.522, 1.15, 11.234], [1.187, 9.284, 5.495], [5.528, 6.046, 9.688], [4.714, 2.526, 12.427], [9.506, 5.06, 7.826], [9.1, 6.272, 10.275], [2.178, 5.587, 12.064], [5.422, 9.258, 8.413], [1.712, 4.614, 7.552], [3.032, 2.526, 6.82], [6.487, 8.022, 6.364], [5.645, 2.652, 6.302], [3.926, 6.486, 9.871], [9.346, 2.083, 6.276], [3.34, 6.514, 8.393], [2.411, 8.58, 6.367], [6.914, 4.845, 7.561], [7.276, 9.97, 12.734], [8.411, 7.38, 8.099], [0.5, 9.487, 10.033], [9.881, 10.462, 12.237], [2.667, 1.7, 10.242], [0.404, 7.352, 8.496], [8.251, 6.157, 5.777], [1.647, 2.975, 7.574], [6.047, 0.08, 6.21], [3.242, 8.336, 12.102], [5.942, 1.275, 8.547], [7.494, 3.22, 11.313], [10.173, 9.781, 5.952], [5.159, 0.085, 9.323], [8.738, 3.546, 5.792], [5.893, 10.034, 10.661], [0.667, 8.96, 8.516], [6.11, 3.324, 12.183], [1.978, 9.364, 12.203], [5.05, 0.966, 12.7], [8.898, 10.354, 17.078], [2.136, 4.418, 22.102], [9.133, 4.412, 22.108], [0.384, 0.277, 21.81], [0.39, 7.002, 23.204], [3.471, 5.953, 17.048], [9.007, 9.752, 19.898], [7.387, 5.528, 21.823], [9.73, 1.636, 17.59], [7.387, 0.278, 21.817], [5.639, 5.858, 23.634], [0.369, 2.999, 21.619], [3.886, 1.749, 23.203], [4.253, 3.959, 17.645], [2.134, 0.609, 23.62], [2.818, 6.614, 18.922], [5.633, 3.046, 23.588], [10.455, 7.027, 19.052], [2.144, 8.302, 23.566], [3.903, 8.251, 21.615], [0.38, 1.75, 23.202], [1.495, 5.24, 17.247], [3.894, 7.004, 23.203], [2.403, 4.386, 13.01], [9.14, 8.299, 23.58], [4.529, 1.504, 16.259], [2.14, 5.862, 23.626], [2.128, 3.049, 23.569], [5.64, 9.664, 22.099], [7.286, 0.239, 19.577], [9.136, 0.604, 23.628], [3.889, 0.278, 21.808], [5.644, 8.3, 23.578], [4.999, 3.465, 15.753], [6.788, 6.458, 16.724], [5.639, 4.413, 22.111], [10.208, 3.66, 17.844], [3.96, 3.237, 19.489], [1.232, 9.003, 17.392], [3.971, 8.079, 19.452], [5.631, 0.604, 23.626], [2.236, 9.185, 20.0], [0.631, 0.752, 18.873], [7.383, 1.75, 23.21], [5.567, 1.754, 19.229], [9.135, 9.663, 22.101], [9.262, 2.493, 15.785], [9.142, 5.856, 23.632], [3.894, 3.0, 21.622], [2.185, 4.186, 19.929], [3.891, 5.526, 21.818], [0.398, 8.903, 19.253], [6.644, 10.302, 17.638], [5.614, 4.327, 20.026], [2.908, 4.323, 15.416], [9.127, 3.047, 23.586], [7.382, 2.997, 21.625], [2.138, 9.668, 22.095], [5.567, 9.623, 19.915], [0.386, 5.525, 21.817], [4.686, 0.505, 17.894], [3.586, 9.304, 17.728], [7.481, 3.823, 19.37], [8.212, 1.952, 18.926], [9.173, 4.568, 20.02], [5.133, 7.035, 17.984], [0.54, 5.143, 19.064], [5.241, 5.517, 15.798], [0.384, 8.249, 21.618], [7.392, 7.004, 23.21], [0.717, 3.874, 15.96], [7.393, 8.248, 21.62], [1.677, 1.342, 18.218], [1.314, 1.859, 16.984], [7.37, 4.959, 17.822], [2.846, 7.664, 16.174], [2.629, 3.631, 14.16], [2.47, 8.633, 17.03], [9.079, 5.836, 14.405], [7.618, 8.316, 16.781], [7.094, 8.008, 10.055], [7.762, 9.596, 17.066], [2.965, 1.478, 18.72], [9.085, 6.327, 13.047], [6.901, 2.862, 15.315], [8.015, 6.108, 15.162], [2.566, 0.8, 15.092], [1.588, 2.706, 14.422], [8.128, 2.344, 15.008], [10.161, 5.1, 14.821]]}, "structure_after_r2SCAN": {"cell_angstrom": [10.5, 10.5, 29.0], "elements": "O O O O O O Si Si Si O O O Si O Si Si Si Si O O O O O Si O O O Si O O Si O O O Si O O O Si O O Si O O O O O Si Si O Si O O O O O Si O O Si O Si O Si Si Si O O Si O O O O Hf Hf O Hf Hf O O Hf O O O Hf O O O O O O O Hf O Hf O O O O O Hf Hf O O O Hf Hf Hf O Hf O Hf O O O Hf O Hf O O O O O Hf O O O O O Hf O O Hf O Hf O O O Hf O O Hf Hf O B O O O B B B O Ag B O O O O Ag O B O", "tags": "110011000000110100011000011101011011011011000001000010111000010101010111122221121222212121222121212221222112111121121212212111122212111111112212111111111111111111", "positions_angstrom": [[0.692, 5.491, 11.477], [3.17, 5.374, 10.742], [2.245, 6.961, 6.152], [9.739, 0.756, 5.366], [3.638, 0.506, 9.606], [8.355, 1.581, 13.76], [4.377, 3.445, 6.934], [8.325, 4.834, 6.714], [2.793, 5.748, 7.08], [3.972, 4.904, 6.301], [1.731, 2.239, 9.004], [9.006, 8.667, 5.693], [5.741, 10.038, 12.281], [4.661, 8.9, 12.735], [6.05, 4.673, 8.942], [8.448, 0.637, 12.505], [5.438, 9.182, 6.77], [8.047, 7.608, 6.49], [8.058, 1.578, 7.136], [3.73, 2.59, 11.108], [3.757, 7.927, 10.561], [2.16, 9.079, 7.903], [0.265, 2.458, 6.942], [9.608, 6.411, 8.725], [4.755, 3.789, 8.494], [7.055, 3.795, 9.836], [2.677, 6.956, 12.728], [0.826, 10.214, 11.451], [3.973, 8.956, 6.094], [8.83, 4.041, 11.677], [6.451, 1.424, 7.014], [8.012, 1.597, 11.219], [4.154, 2.957, 13.806], [10.213, 9.863, 7.573], [9.592, 5.485, 11.712], [1.539, 1.137, 11.218], [1.187, 9.284, 5.495], [5.537, 6.048, 9.67], [4.758, 2.494, 12.393], [9.506, 5.06, 7.826], [9.126, 6.256, 10.273], [2.206, 5.538, 12.068], [5.422, 9.258, 8.413], [1.712, 4.614, 7.552], [3.032, 2.526, 6.82], [6.487, 8.022, 6.364], [5.645, 2.652, 6.302], [3.931, 6.472, 9.874], [9.346, 2.083, 6.276], [3.34, 6.514, 8.393], [2.411, 8.58, 6.367], [6.914, 4.845, 7.561], [7.309, 9.932, 12.693], [8.411, 7.38, 8.099], [0.517, 9.484, 10.021], [9.9, 10.423, 12.2], [2.682, 1.692, 10.236], [0.404, 7.352, 8.496], [8.251, 6.157, 5.777], [1.647, 2.975, 7.574], [6.047, 0.08, 6.21], [3.262, 8.309, 12.1], [5.942, 1.275, 8.547], [7.536, 3.165, 11.262], [10.173, 9.781, 5.952], [5.164, 0.076, 9.329], [8.738, 3.546, 5.792], [5.899, 10.007, 10.647], [0.667, 8.96, 8.516], [6.158, 3.276, 12.128], [2.012, 9.347, 12.164], [5.076, 0.931, 12.641], [8.965, 10.173, 16.944], [2.213, 4.194, 22.034], [9.21, 4.188, 22.04], [0.461, 0.052, 21.742], [0.466, 6.777, 23.135], [3.511, 5.777, 17.032], [9.079, 9.548, 19.805], [7.464, 5.303, 21.755], [9.792, 1.42, 17.547], [7.464, 0.054, 21.749], [5.715, 5.633, 23.566], [0.445, 2.774, 21.551], [3.962, 1.524, 23.135], [4.296, 3.778, 17.6], [2.211, 0.384, 23.552], [2.901, 6.418, 18.885], [5.71, 2.822, 23.519], [10.533, 6.816, 19.0], [2.221, 8.077, 23.498], [3.98, 8.026, 21.546], [0.457, 1.525, 23.134], [1.517, 5.085, 17.207], [3.971, 6.779, 23.134], [2.448, 4.365, 13.028], [9.217, 8.074, 23.512], [4.627, 1.307, 16.174], [2.217, 5.637, 23.558], [2.205, 2.824, 23.501], [5.716, 9.439, 22.03], [7.354, 0.026, 19.53], [9.213, 0.379, 23.56], [3.966, 0.054, 21.74], [5.721, 8.075, 23.51], [5.042, 3.311, 15.753], [6.819, 6.266, 16.702], [5.716, 4.188, 22.042], [10.291, 3.439, 17.802], [4.027, 3.015, 19.449], [1.306, 8.79, 17.336], [4.041, 7.9, 19.412], [5.708, 0.379, 23.558], [2.312, 8.982, 19.926], [0.722, 0.548, 18.783], [7.46, 1.525, 23.142], [5.645, 1.546, 19.146], [9.212, 9.438, 22.033], [9.321, 2.322, 15.745], [9.219, 5.632, 23.564], [3.97, 2.775, 21.553], [2.26, 3.969, 19.853], [3.968, 5.301, 21.75], [0.471, 8.689, 19.198], [6.726, 10.093, 17.571], [5.673, 4.107, 19.961], [2.943, 4.146, 15.415], [9.204, 2.822, 23.518], [7.458, 2.772, 21.557], [2.214, 9.443, 22.026], [5.627, 9.421, 19.832], [0.462, 5.3, 21.749], [4.778, 0.295, 17.81], [3.657, 9.116, 17.648], [7.535, 3.6, 19.32], [8.282, 1.734, 18.859], [9.225, 4.363, 19.948], [5.209, 6.853, 17.932], [0.588, 4.929, 19.045], [5.289, 5.343, 15.74], [0.46, 8.025, 21.549], [7.468, 6.779, 23.141], [0.762, 3.708, 15.938], [7.47, 8.023, 21.552], [1.764, 1.149, 18.132], [1.397, 1.688, 16.901], [7.39, 4.732, 17.764], [2.926, 7.467, 16.108], [2.669, 3.523, 14.137], [2.549, 8.44, 16.972], [9.12, 5.676, 14.388], [7.689, 8.114, 16.697], [7.124, 7.954, 10.19], [7.836, 9.401, 16.982], [3.051, 1.278, 18.626], [9.137, 6.238, 13.032], [6.956, 2.74, 15.306], [8.031, 5.895, 15.108], [2.625, 0.706, 15.13], [1.639, 2.583, 14.326], [8.18, 2.254, 14.986], [10.211, 4.941, 14.758]]}, "run_times": ["melt and quench of 2 cells with the learned potential PET-MAD, 64 runs (162 atoms): 2,825 to 5,617 s each on 4 vCPUs (AMD EPYC, Intel Xeon).", "r²SCAN relaxation, 127 runs (162 atoms): 125 to 1,172 s each on 16 vCPUs (AMD EPYC, Intel Xeon).", "HSE06 single point, 4 runs (162 atoms): 470 to 717 s each on 16 vCPUs (AMD EPYC, Intel Xeon)."]}